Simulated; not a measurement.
{"formula": "Ag3Au2", "space_group": "Immm", "property": "relaxed structure and formation energy", "method": {"name": "r²SCAN", "program": "dft", "known_error": "On alloys and other crystals with few anions or none in our tests, it missed measured formation enthalpies by 0.05 eV per atom and volumes by 1.5% on average. Its competing phases and elements may have used any of our builds. Put on one zero, their energies agreed within 0.13 meV per atom in nine of ten, but about one magnetic run in fifty ended in another state."}, "notes": ["A learned potential took the relaxation's first steps, and DFT finished it. No distortion of lower symmetry was looked for, except any that an order of spins or orbitals brings, so the crystal may be unstable against one.", "The values with spin–orbit coupling rest on a further run, with no atom moved. All the others leave it out.", "The hull is built from a list of measured and predicted phases of these elements, in the same method. Most of those were relaxed by a learned potential and then loosely by DFT, which in a few left the potential's cell as it was.", "In our tests the cohesive energies of 22 transition metals missed by 0.4 eV per atom on average, and a compound carries its elements' errors in proportion.", "The states at the Fermi level are averaged over about 0.1 eV.", "A label such as Ag1 counts that element's sites, in the structure's order.", "The formation energy is relative to fcc Ag and fcc Au."], "structure": {"cell": {"a": 2.895, "b": 4.133, "c": 14.5}, "sites": [["Ag", "2a", 0, 0, 0], ["Ag", "4i", 0, 0, 0.2001], ["Au", "4i", 0, 0, 0.3992]], "relaxed_in": "r²SCAN", "before_relaxation": {"source": "a calculated one from the Alexandria database", "space_group": "Immm", "cell": {"a": 2.92, "b": 4.117, "c": 14.907}, "sites": [["Ag", "2a", 0, 0, 0], ["Ag", "4i", 0, 0, 0.2001], ["Au", "4i", 0, 0, 0.3995]]}}, "values": {"formation_energy_eV_per_atom": -0.071, "energy_above_hull_meV_per_atom": 0, "cohesive_energy_eV_per_atom": 3.16, "band_gap_eV": 0.0, "states_at_fermi_level_per_eV_per_atom": 0.24, "unenhanced_sommerfeld_coefficient_mJ_per_K2_per_mol_of_atoms": 0.57, "density_g_per_cm3": 13.74, "volume_Å3_per_atom": 17.35, "magnetic_order": "none", "formation_energy_with_spin_orbit_eV_per_atom": -0.07, "band_gap_with_spin_orbit_eV": 0.0, "states_at_fermi_level_with_spin_orbit_per_eV_per_atom": 0.25, "dimensions_of_bonding": 3, "is_polar": false, "nearest_neighbours_Å": {"Ag–Ag": 2.89, "Ag–Au": 2.89}, "neighbours": {"Ag1": "4 Ag (2 at 2.89 and 2 at 2.90 Å) and 8 Au at 2.92 Å [cuboctahedron]", "Ag2": "5 Au (1 at 2.89 and 4 at 2.91 Å) and 7 Ag (2 at 2.89, 1 at 2.90 and 4 at 2.91 Å) [cuboctahedron]", "Au": "9 Ag (1 at 2.89, 4 at 2.91 and 4 at 2.92 Å) and 3 Au (2 at 2.89 and 1 at 2.92 Å) [cuboctahedron]"}, "lowest_mixture_of_other_formulas": [{"formula": "Ag4Au3", "space_group": "Immm", "share_of_atoms": 0.84, "formation_energy_eV_per_atom": -0.074, "structure_is_from": "Alexandria"}, {"formula": "Ag3Au", "space_group": "Pm-3m", "share_of_atoms": 0.16, "formation_energy_eV_per_atom": -0.059, "structure_is_from": "the Materials Project"}], "energy_above_that_mixture_meV_per_atom": 0}, "notes_on_the_results": {"notes": ["Another structure of this formula, one from Alexandria in space group C2/m, lies 2 meV per atom above the crystal, which counts as a tie, and has nearly the same volume.", "No lower state came from starting with parallel spins."]}, "run_times": {"relaxation_and_ground_state": ["The learned potential PET-MAD, first guess at the structure, which DFT may not use (5 atoms): 11 s on 4 vCPUs (AMD EPYC).", "r²SCAN single point, 5 runs (5 atoms): from 7 s (96 k-points, spin-polarised) to 17 s (1,200 k-points) on 4 vCPUs (AMD EPYC), summing to 59 s.", "r²SCAN relaxation (5 atoms, 405 k-points, 5 steps): 16 s on 4 vCPUs (AMD EPYC).", "r²SCAN relaxation (5 atoms, 1,200 k-points, 4 steps): 13 s on 16 vCPUs (AMD EPYC).", "r²SCAN single point with band energies (5 atoms, 480 k-points, bands at 428 k-points): 18 s on 4 vCPUs (AMD EPYC).", "r²SCAN single point with density of states (5 atoms, 200 k-points, 1,600-point k-mesh for the density of states): 16 s on 4 vCPUs (AMD EPYC).", "r²SCAN+SOC single point with density of states (5 atoms, 200 k-points, 1,600-point k-mesh for the density of states): 18 s on 16 vCPUs (AMD EPYC).", "Together these used 16 vCPU-minutes."]}}